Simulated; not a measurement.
{"formula": "Cu2MgSiTe3S", "space_group": "Cm", "property": "point defect", "of": {"defect": "N on Te's site", "site": ["Te", "4b", 0.1253, 0.2365, 0.7413]}, "method": {"name": "HSE06 supercell at one k-point, with the atoms held where r²SCAN+rVV10 left them after a search in PBEsol, and corrected for its size", "program": "VASP 6.6.1, with our DFT code for the band gap and the permittivities, and pydefect 0.10.1 for the correction", "known_error": "Only two deep acceptors' levels were checked, which were 0.06 and 0.13 eV deeper than measured; it binds localised holes less deeply than our study in r²SCAN, by up to 2 eV in the widest gaps."}, "notes": ["Only the nearest neighbours are listed, so longer bonds may be left out.", "The remaining notes are on the crystal's structure and ground state.", "r²SCAN+rVV10 puts Cu's and Ag's filled d levels too high, so such a compound's gap is typically 0.6 to 1.1 eV too narrow, and can close."], "caution": "Some of these results are doubtful; see the notes after them.", "values": {"host_band_gap_eV": 1.72, "stable_charges": [0, -1], "further_charges_may_be_stable": true, "transition_levels": [{"charges": "0/-1", "above_valence_band_eV": 0.09, "below_conduction_band_eV": 1.62}]}, "structure": {"cell": {"a": 8.384, "b": 8.391, "c": 6.968, "beta": 125.8}, "sites": [["Cu", "4b", 0, 0.225, 0], ["Mg", "2a", 0.4545, 0, 0.4455], ["Si", "2a", 0.0048, 0, 0.4664], ["Te", "2a", 0.6314, 0, 0.2041], ["Te", "4b", 0.1253, 0.2365, 0.7413], ["S", "2a", 0.0916, 0, 0.2256]], "relaxed_in": "r²SCAN+rVV10", "starting_structure": "a calculated one from the Open Quantum Materials Database"}, "ground_state": {"method": "r²SCAN+rVV10", "program": "our DFT code", "energy_above_hull_meV_per_atom": 87, "magnetic_order": "none"}, "notes_on_the_results": {"notes": ["Charges from +1 to −1 were calculated, in a supercell of 48 atoms whose images lie 10.9 Å apart. There, at one mean-value k-point, away from Γ, VASP relaxed ten defect structures with PBEsol, and then, with r²SCAN+rVV10, the best at each charge that the defect held. A relaxation stops, often at its first step in the second functional, once it is predicted to gain under 4 meV more in the first or 8 meV in the second, and that gain is counted. One that runs out of steps may have up to 50 meV left. The size correction (after Kumagai and Oba) uses a static permittivity of 9.8 to 10.7 by axis. Of two sites it is on the one that is lowest at a charge of −1, by 0.31 eV in PBEsol. Its other charges were started only there, and on another site its levels may differ.", "VASP then ran HSE06 on three of the defect's structures and on the perfect cell, with the atoms held. Those are the states that were stable in r²SCAN or might become so, and the hybrid hasn't tested any other charge. The valence-band top is the perfect cell's highest level, moved by r²SCAN's step from its k-point to the true top, and the gap of 1.7 eV is HSE06's by our DFT code. These values leave out spin–orbit coupling, which narrows the ground state's gap by 0.08 eV.", "As the Fermi level rises through the gap, the defect's charge goes from 0 to −1. (0/−1) lies 0.09 eV above the valence-band top and 1.62 eV below the conduction-band bottom. No positive state was found to be stable in the gap (but no starting structure put a second hole into the first one's distortion).", "Counting from the valence-band top, the study from r²SCAN+rVV10's energies, in the same gap, has (0/−1) at 0.21 eV. That study's energy at a charge of 0 isn't plain r²SCAN's, whose self-interaction tends to spread a carrier. The trapped hole's energy is taken from its orbital, as calculated in the same structure without that carrier.", "At a charge of −1, it has 1 Si at 1.69 Å, 2 Cu at 1.95 to 1.99 Å and 1 Mg at 2.06 Å, where Te had 1 Si at 2.52 Å, 2 Cu at 2.57 Å and 1 Mg at 2.78 Å, and lies 0.4 Å off the site, and 2 Cu atoms have moved 0.8 to 1.0 Å towards the defect's site. At a charge of 0, with one unpaired electron and 57% of the atoms' spin on two Cu and one N, it has 1 Si at 1.72 Å, 2 Cu at 1.93 to 1.98 Å and 1 Mg at 2.08 Å, where Te had 1 Si at 2.52 Å, 2 Cu at 2.57 Å and 1 Mg at 2.78 Å, and lies 0.5 Å off the site, and 2 Cu atoms have moved 0.9 to 1.1 Å towards the defect's site."]}, "run_times": {"this_property": ["Our DFT code, r²SCAN single point, 2 runs (8 atoms): 10 s (60 k-points) and 24 s (200 k-points) on 4 vCPUs (AMD EPYC).", "Our DFT code, r²SCAN single point with band energies, 2 runs (8 atoms, 60 k-points): 10 s (bands at 21 k-points) and 30 s (bands at 106 k-points) on 4 vCPUs (AMD EPYC).", "Our DFT code, HSE06 single point with band energies (8 atoms, 75 k-points, bands at 5 k-points): 2.0 min on 16 vCPUs (AMD EPYC).", "Our DFT code, r²SCAN single point with band energies (8 atoms, 100 k-points, bands at 4 k-points): 13 s on 4 vCPUs (AMD EPYC).", "Our DFT code, r²SCAN DFPT Γ-point phonons, permittivity and Born charges with their ground state (8 atoms, 120 k-points, further k-points of its own for the field's response): 71 s on 16 vCPUs (AMD EPYC).", "pydefect, finite-size charge corrections, 14 runs: 2 to 3 s each on 4 vCPUs (AMD EPYC), summing to 35 s.", "Its runs, timed or not, include those on the perfect crystal, and the semilocal search for the defect's structures."]}}